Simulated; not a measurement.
{"fragment": "MoCl5", "formula": "MoCl5", "covered_by": "O*, 12 in the cell, or 10.7 a nm²", "face": "Mo(110)", "about": "Part of a network of reactions for the thermal atomic layer deposition of Mo on itself. The slab was cut from the crystal at rev-vdW-DF2's lattice (a = 3.149 Å), and is 6.7 Å thick, with its lowest 50% of atoms held. In rev-vdW-DF2's tests of this slab with Cl, CO and an adatom, a finer k-mesh than the energies' moved an energy of adsorption by up to 0.03 eV (1.5%), a wider cell (where the site was the same) by 0.02 eV (0.8%), and more held layers by 0.02 eV (0.9%), where the percentages are of those energies' mean size. ", "method": "Plane-wave PAW DFT in our DFT code. rev-vdW-DF2 made the structures and vibrations, from starts that learned potentials proposed, and r²SCAN+rVV10, optB88-vdW and RPBE are single points on those structures. optB88-vdW is close kin to rev-vdW-DF2, so their agreement shows little. RPBE has no dispersion, so it binds large fragments too weakly, to the slab and to each other. A star marks what is adsorbed. Energies are electronic, with no zero-point energy unless they say so. PET-MAD ran with D3 dispersion. The slab is Mo64, with its lowest 32 atoms held, in a cell of 1.12 nm² by 25 Å, with a dipole correction. Its k-mesh is 2×2 shifted for structures and 3×3 for energies, which are extrapolated from a Gaussian smearing of 0.2 eV. Each energy had a search for lower electronic states. rev-vdW-DF2's also tested for a magnet, and the other methods have spin only where it found one. In a bond or a structure the slab's atoms are marked (s) and the layer's (l), and z is from the slab's highest atom under the layer alone. Atoms count as bonded within 1.22 times the sum of their covalent radii plus 0.1 Å, and hollows of different stacking aren't told apart. Wavenumbers are with the slab held still, so by the reduced mass the stretch of a bond to one of its atoms is too low, by up to about half where that atom is much the lighter. The layer is held still too, so the stretch of a heavy atom's bond to one of its light atoms can be several times too low. The layer's copies are spectators, and whatever the equation names is added to them. Every structure has that same count, which stay whole on the slab but are arranged anew, and its energy is taken against the layer alone, as its own search arranged it, which needn't be the lowest way. What is added can squeeze the spectators into the rest of a small cell, which can cost more than on a wide face at this coverage. Only a metal atom that is added, bare or in a complex, may bond to spectators, and not if one of its ligands is their like. Any other bond to one counts as another species, and so as another step. Whether such a layer would form, or last at a process's temperature, isn't tested here.", "the_layer_alone_in_rev-vdW-DF2": {"copies_by_their_bonds": {"O to 3 Mo": 11, "O to 4 Mo": 1}}, "known_errors": ["Against 9 binding energies of H, O and small molecules on Ru, Rh and Ir, derived from measurements, the mean absolute error was 0.33 eV (29% of the mean size) in rev-vdW-DF2, 0.49 (43%) in r²SCAN+rVV10, 0.33 (29%) in optB88-vdW and 0.29 (25%) in RPBE. In rev-vdW-DF2, all of them were too strong. RPBE's error is mostly that of NH₃ and two alkanes, which it binds too weakly or not at all. In rev-vdW-DF2, 7 differences between them of over 0.2 eV (0.61 on average) were 25% off, and 100% had the right sign. So rev-vdW-DF2 missed our pass mark (0.2 eV and 25%, with differences under 50% off and 85% right in sign). Trends between faces are barely tested. No measured case had a halogen, a precursor or a large ligand, or was on Mo or a compound.", "In all 26 whole reactions that were checked against tabulated enthalpies (of metal halides, carbonyls and RuO₄), all four methods put the way from the gaseous precursor to the film too far uphill, by a mean 1.6 to 1.9 eV a molecule (47% to 57% of the mean size). Their spread doesn't show this error, and how it's shared among the steps is unknown.", "That check is of clean faces. Among spectators only two values were checked, water's binding among O on Ru and CO's barrier to burning among O on Rh (with 0.44 of a layer, against the measured 0.5), and the mean absolute error was 0.18 eV (20% of the mean size) in rev-vdW-DF2, 0.33 (37%) in r²SCAN+rVV10, 0.18 (21%) in optB88-vdW and 0.27 (30%) in RPBE. These are too few for a pass.", "A lower arrangement may exist. A fragment that is no step's reactant has seldom had such a start.", "Of 161 random states and tops on covered faces, a search twice as long from another seed found one lower by over 0.1 eV for 29 (18%), by 1.12 eV at most, and only a higher one for 25. It found one for 1 of the 2 that had none.", "In 14 random cases with no spin in the narrower cells, VASP's r²SCAN+rVV10 gave the saddles' heights over their two ends within 0.008 eV of this program's on average (1.0% of their mean size), and 0.04 eV at worst."], "search": "The learned potential PET-MAD relaxed 56 starts, and then 32 changes to the lowest. The starts brought the free molecule down onto the layer or into a hole in it, or took its poses from the clean face, so a lower form may lie behind a barrier. Some were set aside, as it broke up (15 starts); one of the slab's atoms left its site (8 starts); two spectators came within bonding distance (1 start). Another learned potential relaxed the lowest again. DFT relaxed 5 of the proposed structures.", "reaction": "MoCl5(g) → MoCl5*", "its_energy_eV": {"covered": {"rev-vdW-DF2": -2.73, "r²SCAN+rVV10": -3.18, "optB88-vdW": -2.71, "RPBE": -0.34, "range": "2.84 eV, 127% of their mean size (0.47 eV without RPBE)", "signs": "agree"}, "clean": {"rev-vdW-DF2": -6.33, "r²SCAN+rVV10": -6.95, "optB88-vdW": -6.17, "RPBE": -4.09}}, "rise_from_the_clean_face_eV": {"rev-vdW-DF2": 3.61, "r²SCAN+rVV10": 3.77, "optB88-vdW": 3.46, "RPBE": 3.75, "range": "0.31 eV, 8% of their mean size (0.31 eV without RPBE)", "signs": "agree"}, "in_rev-vdW-DF2": {"bonded": "Mo to 2 Mo; Cl to 3 Mo; Cl to 2 Mo; Cl to 1 Mo; Mo to a spectator's O", "bonded_on_the_clean_face": "Mo to 4 Mo; Cl to 3 Mo (×4)", "bonds_to_the_slab_Å": {"Mo1–Mo(s)": [2.88, 3.19], "Cl3–Mo(s)": [2.56, 2.72, 2.75], "Cl5–Mo(s)": [2.46, 2.62], "Cl6–Mo(s)": [2.66]}, "own_bonds_Å": {"Mo1–Cl2": 2.31, "Mo1–Cl3": 2.6, "Mo1–Cl4": 2.32, "Mo1–Cl5": 2.55, "Mo1–Cl6": 2.35}, "bader_charge_e": -0.6, "bader_charges_e": {"Mo1": 1.62, "Cl2": -0.38, "Cl3": -0.49, "Cl4": -0.42, "Cl5": -0.5, "Cl6": -0.43}, "work_function_eV": {"the_layer_alone": 5.94, "with_it": 6.37}, "moment_of_the_cell_μB": 0.9, "wavenumbers_cm-1": "44 56 73 110 124 130 132 156 176 179 183 204 226 242 278 320 344 367", "to_the_nearest_spectators_Å": ["Mo1–O(l) 2.05", "Cl6–O(l) 2.75", "Cl6–O(l) 2.88"], "structure_Å": "Mo1 0.00 0.00 2.53; Cl2 -1.36 -1.47 3.68; Cl3 -1.85 1.74 1.98; Cl4 0.27 1.04 4.58; Cl5 1.60 1.92 2.02; Cl6 1.91 -1.34 2.80; Mo(s) 0.16 -1.71 -0.17; Mo(s) -0.70 0.86 -0.13; Mo(s) -3.45 0.96 -0.11; Mo(s) -1.53 3.46 -0.10; Mo(s) 2.13 0.93 -0.17; Mo(s) 1.20 3.42 -0.09; Mo(s) 2.72 -1.82 0.31; O(l) -1.16 -0.80 1.05; O(l) 2.43 -3.52 1.19; O(l) 3.79 -0.24 0.92"}, "doubts": ["Some of these results are doubtful; see the notes after them."], "notes_on_the_results": {"doubts": ["On PET-MAD 15 of 56 starts of MoCl5* broke up, so it may split where it reaches the slab, as most of those starts put it in a ready hole in the layer. Its state is only the lowest that stayed whole.", "In rev-vdW-DF2 2 of 4 starts of MoCl5* on the clean face didn't stay as they were. The lowest of those became MoCl* + 4 Cl*, 1.61 eV below the given state, which may be short-lived.", "On PET-MAD 62 of 64 starts of MoCl5* on the clean face broke up, so it may split as it lands. Its state is only the lowest that stayed whole."]}, "run_times": ["a search for a fragment's layers with the learned potential PET-MAD (89 atoms): 1,288 s on 16 vCPUs (AMD EPYC).", "anneals by molecular dynamics, and relaxations with a learned potential, and not DFT (76 atoms): 125 s on one shared H100.", "relaxations with a learned potential, and not DFT, 2 runs (76 to 82 atoms): 2 s each on one shared H100.", "rev-vdW-DF2 relaxation of a slab in our DFT code, 10 runs (76 to 82 atoms): 40 to 284 s each on 16 vCPUs (AMD EPYC).", "rev-vdW-DF2 single point on a slab in our DFT code, with a search for lower electronic states, 8 runs (76 to 82 atoms): 20 to 409 s each on 16 vCPUs (AMD EPYC).", "a search for a fragment's poses with the learned potential PET-MAD (70 atoms): 334 s on 16 vCPUs (AMD EPYC).", "a search for a fragment's poses among spectators with the learned potential PET-MAD, 2 runs (82 atoms): 482 to 661 s each on 16 vCPUs (AMD EPYC).", "r²SCAN+rVV10 single point on a slab in our DFT code, with a search for lower electronic states, 4 runs (76 to 82 atoms): 150 to 369 s each on 16 vCPUs (AMD EPYC).", "optB88-vdW single point on a slab in our DFT code, with a search for lower electronic states, 4 runs (76 to 82 atoms): 59 to 366 s each on 16 vCPUs (AMD EPYC).", "RPBE single point on a slab in our DFT code, with a search for lower electronic states, 4 runs (76 to 82 atoms): 35 to 325 s each on 16 vCPUs (AMD EPYC).", "rev-vdW-DF2 force constants of an adsorbate by finite differences in our DFT code (82 atoms): 745 s on 16 vCPUs (AMD EPYC).", "rev-vdW-DF2 relaxation with a molecule's height held in our DFT code, with the learned potential PET-MAD choosing the steps, 2 runs (82 atoms): 199 to 248 s each on 16 vCPUs (AMD EPYC)."]}